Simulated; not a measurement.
{"formula": "CdZn3Te4", "space_group": "P-43m", "property": "lattice thermal conductivity", "of": {"temperature_K": 600}, "method": {"name": "the phonons' Boltzmann equation with three-phonon, four-phonon and isotope scattering, and wave-like tunnelling between branches, on forces from r²SCAN+rVV10", "program": "The DFT code, phono3py 4.13 and FourPhonon 1.3, with our own scripts for the force constants", "known_error": "In our tests near 300 K, some in PBEsol, crystals that were too anharmonic for this method or had imaginary modes came out at 0.3 to 4 times the measured value."}, "notes": ["The conductivity is the ordered model's. Scattering by disorder is left out, so the disordered alloy's may be several times lower, above all where it mixes unlike masses.", "Wavevectors q are in the reciprocal axes of the conventional cell.", "The values leave out spin–orbit coupling.", "The remaining notes are on the crystal's structure and ground state.", "The gap in r²SCAN+rVV10 is typically 20 to 30% too narrow, by our tests.", "With spin–orbit coupling a gap in r²SCAN+rVV10 is usually too narrow, so it needn't be nearer the real one than the gap without."], "caution": "Some of these results are doubtful; see the notes after them.", "structure": {"cell": {"a": 6.192}, "sites": [["Cd", "1a", 0, 0, 0], ["Zn", "3c", 0, 0.5, 0.5], ["Te", "4e", 0.2598, 0.2598, 0.2598]], "relaxed_in": "r²SCAN+rVV10", "starting_structure": "an ordered model of a disordered alloy, made by putting other elements into a structure from the Materials Project or the Crystallography Open Database and relaxing it with the learned potential PET-OMat"}, "values": {"conductivity_W_per_m_K": null}, "ground_state": {"method": "r²SCAN+rVV10", "program": "dft", "energy_above_hull_meV_per_atom": 11, "magnetic_order": "none"}, "notes_on_the_results": {"notes": ["The conductivity isn't settled, since in displacements as large as thermal motion's at 600 K the cubic forces are 30.7% of the harmonic ones, and we trust force constants of the lattice at rest only up to 30%. Its phonons' widths are on average 3.3% of their frequencies. The fitted force constants give no imaginary phonon.", "The solution itself came to 3.23 W/(m K), as a mean over directions. That and the figures below may be far off, and count as no values. In our tests, crystals that were too anharmonic mostly came out at 0.4 to 0.9 times their measured conductivities, but CuI at 4 times. The force constants were fitted to the forces in 78 randomly displaced supercells, with Born charges found by perturbation theory with r²SCAN.", "The heat capacity is 1.38 MJ/(m³ K). In displacements as large as classical thermal motion's, the cubic forces are 31% of the harmonic ones. The strongest bonds set that figure, which says little of a loosely held atom. Over all the modes, most of which carry little heat, the phonons' widths are on average 3.3% of their frequencies, and would be 1.6% without four-phonon scattering. Four-phonon collisions make 34% of the scattering of those that carry the heat.", "Half of the heat is carried by phonons below 30 cm⁻¹, and nine tenths below 82, in a spectrum that reaches 198. Half is carried by free paths of over 62 nm, in modes that hold 1.1% of the heat capacity. Half is carried by phonons that are faster than 1.9 km/s, and half by those that live longer than 33 ps. These medians follow whichever modes still carry the heat, so more scattering can raise them.", "By frequency, in steps of 10 cm⁻¹ from zero, the shares of the heat are 3, 19, 28, 18, 7, 7, 4, 3, 4 and 3%, with 4% above 100. By branch, counted from the lowest at each wavevector, the first 6 carry 27, 23, 22, 2, 2 and 3%, and the other 18 together 20%.", "These are the 8 modes with the largest shares of the heat on this mesh of 1,331 wavevectors, each with its number of equivalent wavevectors, its frequency, speed and lifetime, and their joint share: branch 3 at q = (1/11, 1/11, 0), ×12, 26 cm⁻¹, 3.6 km/s, 70 ps, 7.2%; branch 3 at q = (1/11, 0, 0), ×6, 17 cm⁻¹, 3.4 km/s, 110 ps, 6.2%; branch 1 at q = (1/11, 0, 0), ×6, 11 cm⁻¹, 2.1 km/s, 160 ps, 3.2%; branch 2 at q = (1/11, 0, 0), ×6, 11 cm⁻¹, 2.1 km/s, 160 ps, 3.2%; branch 1 at q = (2/11, 1/11, 0), ×24, 18 cm⁻¹, 2.0 km/s, 62 ps, 3.1%; branch 1 at q = (1/11, 1/11, 0), ×12, 10 cm⁻¹, 1.5 km/s, 170 ps, 2.9%; branch 3 at q = (2/11, 1/11, 0), ×24, 39 cm⁻¹, 3.2 km/s, 19 ps, 2.5%; branch 3 at q = (2/11, 0, 0), ×6, 33 cm⁻¹, 3.3 km/s, 63 ps, 2.3%. The modes nearest Γ also stand for the longer waves that the mesh misses, so their shares, and those of the lowest frequencies, depend on the mesh. The four-phonon rates are sampled at random, so the lifetime and share of a mode that is scattered mostly that way can be far off.", "It would be 60% higher without four-phonon scattering, 1% higher with one isotope of each element, and 1% lower by relaxation times, which treat every collision as resisting the flow. Tunnelling between modes gives 4% of it, or 0.13 W/(m K), which is left out of the shares of the heat above. Tunnelling isn't calculated again for any figure in grains, with one isotope or without four-phonon scattering. Our own correction for the longest sound waves, which phono3py's mesh samples poorly, gives 11% of the conductivity. In grains of 100 nm, whose walls scatter every phonon, it is 1.99 W/(m K), or 62% as much.", "A separate calculation of its harmonic spectrum, by frozen waves, found no imaginary mode at its own wavevectors."]}, "run_times": {"this_property": ["Drawing of randomly displaced supercells: 1 s on 4 vCPUs (Intel Xeon).", "r²SCAN+rVV10 single point, 70 runs: from 6 s (32 atoms, 6 k-points) to 25 s (40 atoms, 18 k-points) on 16 vCPUs, summing to 13 min.", "r²SCAN+rVV10 single point, 12 runs (24 atoms): from 11 s to 31 s (both of those: 2×2×2 k-mesh) on 4 vCPUs, summing to 3.7 min.", "r²SCAN DFPT permittivity and Born charges with their ground state (8 atoms, 54 k-points, 6×6×6 k-mesh for the density and further k-points of its own for the field's response): 38 s on 4 vCPUs (AMD EPYC).", "phono3py and FourPhonon, phonon Boltzmann transport with three-phonon scattering and randomly sampled four-phonon processes, after a fit of force constants to given forces (8 atoms, 1,331 three-phonon q-points): 52 s on 16 vCPUs (AMD EPYC).", "Together these used 4.0 vCPU-hours."]}}